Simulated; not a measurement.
{"formula": "C6H9O9P3", "space_group": "P-1", "property": "spin–orbit splittings at the band edges", "method": {"name": "r²SCAN with spin–orbit coupling", "program": "dft", "known_error": "In our tests on 11 semiconductors with no atom heavier than tellurium, r²SCAN's split-off energies were typically 5% under the measured ones (in Carrier and Wei, arXiv:cond-mat/0403409), while its gaps are usually too narrow, and its spin splittings have had only one test against measurement (Sakano et al., arXiv:1205.3005)."}, "notes": ["The bands, and so the gap, were made self-consistent with spin–orbit coupling, with no atom moved.", "The crystal has an inversion, which with time reversal keeps every level twofold, so no band's spins are split.", "Coordinates of k are in the reciprocal axes of the conventional cell.", "The remaining notes are on the crystal's structure and ground state.", "In a crystal of molecules, the gap in r²SCAN+rVV10 was typically 35 to 45% narrower than by G₀W₀ in our tests."], "structure": {"cell": {"a": 7.498, "b": 9.263, "c": 9.553, "alpha": 109.53, "beta": 103.07, "gamma": 110.92}, "sites": [["C", "2i", 0.1685, 0.3933, 0.3513], ["C", "2i", 0.1799, 0.3176, 0.4553], ["C", "2i", 0.2403, 0.5718, 0.414], ["C", "2i", 0.2579, 0.4198, 0.6213], ["C", "2i", 0.3226, 0.6753, 0.581], ["C", "2i", 0.3268, 0.5984, 0.6836], ["H", "2i", 0.0756, 0.375, -0.02], ["H", "2i", 0.1245, 0.1786, 0.4057], ["H", "2i", 0.1861, 0.0917, 0.0179], ["H", "2i", 0.192, 0.0577, 0.6239], ["H", "2i", 0.2307, 0.6295, 0.3325], ["H", "2i", 0.322, 0.9441, 0.8623], ["H", "2i", 0.3195, -0.0141, 0.4112], ["H", "2i", 0.3844, 0.6774, 0.8127], ["H", "2i", 0.3979, 0.5641, 0.0707], ["P", "2i", 0.0587, 0.2536, 0.1389], ["P", "2i", 0.2809, 0.3315, 0.761], ["P", "2i", 0.4298, 0.9067, 0.6627], ["O", "2i", 0.0032, 0.3575, 0.054], ["O", "2i", 0.1262, 0.9106, 0.8986], ["O", "2i", 0.129, 0.1337, 0.6683], ["O", "2i", 0.2304, 0.217, 0.0947], ["O", "2i", 0.2358, 0.425, 0.8989], ["O", "2i", 0.2965, 0.9492, 0.5564], ["O", "2i", 0.3413, 0.0169, 0.3226], ["O", "2i", 0.4531, 0.9792, 0.8406], ["O", "2i", 0.4958, 0.6493, 0.1866]], "relaxed_in": "r²SCAN+rVV10", "starting_structure": "a measured one from the Crystallography Open Database"}, "values": {"r²SCAN_gap_without_the_coupling_eV": 4.22, "r²SCAN_gap_with_the_coupling_eV": 4.22, "valence_top_at": "Γ", "conduction_bottom_at": "zone-boundary point k = (0, 0.5, 0)", "valence_spin_splitting_meV": 0, "valence_spin_splitting_coefficient_α_eV_Å": 0, "conduction_spin_splitting_meV": 0, "conduction_spin_splitting_coefficient_α_eV_Å": 0}, "ground_state": {"method": "r²SCAN+rVV10", "program": "dft", "energy_above_hull_meV_per_atom": 86, "magnetic_order": "none"}, "notes_on_the_results": {"notes": ["Without the coupling, neither edge is a threefold level that lies clear of the other bands, so no split-off energy is given."]}, "run_times": {"this_property": ["r²SCAN single point, 2 runs (54 atoms): 7 s (3×3×3 k-mesh) and 12 s (80 k-points) on 16 vCPUs (AMD EPYC).", "r²SCAN single point with band energies, 2 runs (54 atoms, 3×3×3 k-mesh): 17 s (bands at 92 k-points) and 31 s (bands at 40 k-points) on 16 vCPUs.", "r²SCAN+SOC single point with band energies (54 atoms, 3×3×3 k-mesh, with a search for the band edges over many further k-points): 42 s on 16 vCPUs (Intel Xeon).", "Together these used 29 vCPU-minutes."]}}